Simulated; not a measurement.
{"formula": "LiSr3Be3(BO3)3F4", "space_group": "R3m", "property": "effective masses", "method": {"name": "r²SCAN without spin–orbit coupling or phonons, as the bare bands' conductivity masses, averaged over each edge's carriers at 300 K", "program": "The DFT code and BoltzTraP2 26.3.1", "known_error": "In our tests against HSE06 with spin–orbit coupling, r²SCAN's mean masses were 8% off for the electrons of 12 semiconductors and 13% off for the holes of nine, which were mostly too light."}, "notes": ["A carrier's mass is the harmonic mean over directions.", "The distance to the next band is the least at one k-point, among the states within 0.1 eV of the edge.", "Coordinates of k are in the reciprocal axes of the conventional cell.", "The remaining notes are on the crystal's structure and ground state.", "The gap in r²SCAN is typically 20 to 30% too narrow, by our tests."], "structure": {"cell": {"a": 10.45, "c": 8.321}, "sites": [["Li", "3a", 0, 0, -0.0008], ["Sr", "9b", 0.1329, 0.8671, 0.7229], ["Be", "9b", 0.2427, 0.7573, 0.0248], ["B", "9b", 0.1569, 0.8431, 0.2509], ["O", "9b", 0.2315, 0.7685, 0.2139], ["O", "18c", 0.0066, 0.2449, 0.2705], ["F", "3a", 0, 0, 0.3261], ["F", "9b", 0.2449, 0.7551, 0.562]], "relaxed_in": "r²SCAN", "starting_structure": "a calculated one from the Materials Cloud three-dimensional crystals database, as copied in the data set Massive Atomic Diversity"}, "values": {"electron_mass_mₑ": 0.57, "electron_masses_by_direction_mₑ": {"in the ab plane": 0.6, "along c": 0.52}, "electron_density_of_states_mass_mₑ": 0.57, "effective_density_of_conduction_states_at_300_K_per_cm3": 1.1e+19, "conduction_bottom_at": "Γ", "distance_to_the_next_conduction_band_eV": 1.08, "hole_mass_mₑ": 2.1, "hole_masses_by_direction_mₑ": {"in the ab plane": 2.1, "along c": 2.1}, "hole_density_of_states_mass_mₑ": 2.0, "effective_density_of_valence_states_at_300_K_per_cm3": 7e+19, "valence_top_at": "zone-boundary point k = (0, 1, 0.5)", "distance_to_the_next_valence_band_eV": 0.45}, "ground_state": {"method": "r²SCAN", "program": "dft", "energy_above_hull_meV_per_atom": 50, "magnetic_order": "none"}, "run_times": {"this_property": ["r²SCAN single point with band energies, 5 runs (23 atoms, 54 k-points): from 10 s (bands at 34 k-points) to 29 s (bands at 64 k-points) on 16 vCPUs, summing to 1.7 min.", "BoltzTraP2, band interpolation and Boltzmann transport (23 atoms, 4 bands, 223 irreducible k-points): 4 s on 4 vCPUs (Intel Xeon).", "Together these used 28 vCPU-minutes."]}}